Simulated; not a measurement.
{"formula": "InGa3As4", "space_group": "P-43m", "property": "barrier to an ion's migration", "of": {"ion": "In", "charge": 3, "mechanism": "vacancy", "path": "the easiest"}, "method": {"name": "HSE06 in a supercell, on paths from nudged elastic bands in the learned potential PET-MAD", "program": "The DFT code, with UPET 0.3.1 and ASE 3.30 for the paths", "known_error": "In our tests on 21 barriers of charged defects in insulators, nearly all of them vacancies, HSE06 missed the measured one by 0.16 eV on average and was too low in 17, where r²SCAN missed by 0.13 eV; none of those had a charge of over 2, for which supercells err more; the highest of those barriers is about 2.7 eV."}, "notes": ["The barrier is the least energy, above the lowest form of one isolated vacancy, at which the hops that were found join into an endless path. The energy to make the vacancy, its binding to other defects, and zero-point motion are left out.", "The potential's own values and the size corrections come from structures that the learned potential PET-MAD relaxed and DFT didn't. The potential was trained on r²SCAN, and has no notion of charge.", "Each energy has its own size correction, for the strain between the defect and its periodic copies, which the potential finds in a cell of 256 atoms. By a sum over point charges, the charge's interaction with its copies makes the barrier too high by about 3.3 eV divided by the static permittivity, which wasn't calculated.", "HSE06 samples the supercell's whole zone with a mesh of 4 k-points.", "The search follows a limited number of forms and hops, and can miss a lower path.", "Fixed settings of the search for hops, unless a run says otherwise: BFGS relaxes the defect's forms to 0.015 eV/Å or for 150 steps, whichever comes first. A band starts with 5 to 9 images between its ends, and has springs of 1 eV/Å² and the improved tangent. FIRE moves it to 0.3 eV/Å or for 25 steps, and then, with its top image climbing and looser limits for the others, to 0.04 eV/Å or for 80 steps. A band that passes a resting place is split there. A top image that hasn't settled is then moved on its own, by BFGS. A hop is given up if its ends relax to other places, if over 0.12 eV/Å is left on its top image, or if an atom jumps over 2.2 Å between images. In a larger cell BFGS relaxes each form and saddle to 0.01 eV/Å or for 110 steps, with a saddle kept from moving along its band. Any band still running 120 minutes into the search is stopped, and so is any relaxation at 180 minutes.", "Fixed settings of DFT's correction of a hop: it takes up to 10 quasi-Newton steps, which start from the potential's force constants and move no atom over 0.2 Å. They end once the next is predicted to change the energy by under 0.02 eV, or 0.06 after the last that is allowed, and that change is added. A saddle whose first forces reach 0.15 eV/Å (rms) is also tested by a step off it, if any step is left. HSE06 takes its own such steps after the semilocal functional's, from that one's geometry and force constants wherever it has settled the cell."], "caution": "Some of these results are doubtful; see the notes after them.", "values": {"barrier_by_its_own_sites_alone_eV": 3.7, "path_crosses_the_crystal": "in all three directions", "hops_calculated_in_DFT": [{"between": "two In sites", "length_Å": 8.14, "direction": "along ⟨110⟩", "saddle_above_the_lowest_form_eV": 3.7}, {"between": "two In sites", "length_Å": 5.76, "direction": "along ⟨100⟩", "saddle_above_the_lowest_form_eV": 3.84}], "neighbours_of_the_moving_ion": {"at_the_limiting_saddle": "3 As at 2.63 Å and 3 Ga at 3.24 to 3.33 Å", "nearest_other_atom_there": "As at 3.27 Å", "nearest_As_there_had_they_not_moved": "2.24 to 2.53 Å", "nearest_As_when_it_is_on_its_lattice_site": "4 at 2.59 Å"}, "size_correction_in_the_barrier_eV": -0.19, "by_the_learned_potential_alone": {"barrier_by_its_own_sites_alone_eV": 3.4, "energies_along_the_limiting_hop_without_size_correction_eV": [0.0, 1.21, 3.23, 3.58, 3.32, 2.96, 3.27, 3.59, 3.3, 1.21, 0.0], "limiting_hop_bows_by_Å": 0.7}}, "structure": {"cell": {"a": 5.757}, "sites": [["In", "1a", 0, 0, 0], ["Ga", "3c", 0, 0.5, 0.5], ["As", "4e", 0.2596, 0.2596, 0.2596]], "relaxed_in": "r²SCAN+rVV10", "starting_structure": "an ordered model of a disordered alloy, made by putting other elements into a structure from the Materials Project or the Crystallography Open Database and relaxing it with the learned potential PET-OMat"}, "ground_state": {"method": "r²SCAN+rVV10", "program": "dft", "energy_above_hull_meV_per_atom": 20, "magnetic_order": "none"}, "notes_on_the_results": {"notes": ["Only hops between In's own sites were tried, and the limiting one is 8.14 Å long, while Ga has like sites 4.07 Å from them. A path by way of those is probably lower, so this needn't be In's real barrier. In three zinc-blende alloys, an ion's barrier by such long hops was 1.7 to 2.3 times that by short ones, at a composition where it had most of the sites.", "The supercell has 64 atoms and repeats every 11.5 Å, with the crystal's lattice held. The vacancy is made by removing In³⁺, against a uniform background charge, so no polaron goes with it. A real vacancy may take a lower charge than that. The lattice is r²SCAN+rVV10's, and HSE06's own could give another barrier. Nothing is added to HSE06 for the dispersion forces that the ground state's method has. The potential has no notion of charge, so its own energies may be those of another charge.", "The search tries no hop longer than 9.0 Å, and the 3.70 eV hop is nearly that long, so it may have missed a lower path.", "In the potential, and before any correction for the cell's size, the limiting hop has a resting place on the way, 0.63 eV below the saddle.", "For comparison, r²SCAN+rVV10 by the DFT code puts the limiting saddle 3.60 eV above the same form of the vacancy, with the same correction for the cell's size, where HSE06 has 3.70.", "On the vacancy and the saddle as r²SCAN+rVV10 had relaxed them, HSE06 found forces of 0.04 and 0.04 eV/Å (rms), so small that the gain from relaxing was only estimated.", "The potential's own barrier is rough, as any over 3 eV is, since a potential learns few cells that are so squeezed.", "In the supercell the potential has 3.59 eV for the saddle that limits its own easiest path, and on the same structures, with no atom moved, a second potential, PET-OMat, has 3.15 eV.", "The remaining notes are on the crystal's structure and ground state.", "At its size, the gap in r²SCAN+rVV10 is typically 20 to 40% too narrow, by our tests, and can be under half the real one."]}, "run_times": {"this_property": ["HSE06 single point (8 atoms, 54 k-points): 14 s on 16 vCPUs (AMD EPYC).", "HSE06 single point, 3 runs (63 atoms, 4 k-points, charged cell): 37 to 76 s each on 32 vCPUs (AMD EPYC), summing to 3.1 min.", "r²SCAN+rVV10 single point, 3 runs: from 7 s (8 atoms, 54 k-points) to 41 s (63 atoms, 4 k-points, charged cell) on 4 vCPUs (AMD EPYC), summing to 83 s.", "r²SCAN+rVV10 single point, 4 runs (63 atoms, 4 k-points, charged cell): 15 to 21 s each on 16 vCPUs (AMD EPYC), summing to 75 s.", "The learned potential PET-MAD, relaxations and nudged elastic bands for a vacancy's hops (63 atoms, at least 2 paths, minima and saddles relaxed again with 255 atoms): 5.1 min on 16 vCPUs (Intel Xeon).", "The learned potential PET-MAD, finite-difference Hessian to precondition DFT's steps, 3 runs (63 atoms): 52 to 59 s each on 4 vCPUs, summing to 2.8 min.", "Together these used 3.7 vCPU-hours."]}}